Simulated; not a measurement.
{"formula": "Rb3Ag2CaCl9", "space_group": "P-3m1", "property": "band gap", "method": {"name": "HSE06, without phonons or spin–orbit coupling", "program": "dft", "known_error": "In our tests HSE06 closed several narrow gaps, of up to 0.3 eV, and an optical one of 0.75 eV. A zero can also be false where the real crystal has a lower symmetry."}, "notes": ["The calculation keeps the crystal's symmetry, so it could miss a gap that needs orbitals or charges to order, or atoms to pair."], "caution": "The crystal's structure or ground state is in some doubt; see the notes after the results.", "values": {"band_gap_eV": 0.0}, "structure": {"cell": {"a": 7.267, "c": 8.953}, "sites": [["Rb", "1a", 0, 0, 0], ["Rb", "2d", "1/3", "2/3", 0.3341], ["Ag", "2d", "1/3", "2/3", 0.8439], ["Ca", "1b", 0, 0, 0.5], ["Cl", "3e", 0.5, 0, 0], ["Cl", "6i", 0.1697, 0.8303, 0.6752]], "relaxed_in": "r²SCAN+rVV10", "starting_structure": "a calculated one from the Alexandria database"}, "ground_state": {"method": "r²SCAN+rVV10", "program": "dft", "energy_above_hull_meV_per_atom": 49, "band_gap_eV": 0.0, "magnetic_order": "none"}, "notes_on_the_results": {"notes": ["The remaining notes are on the crystal's structure and ground state.", "The ground state's Fermi level lies about 0.2 eV below a gap of about 4.1 eV, with 2 holes between them for every 15 atoms.", "By the formula's charges, there are holes on its Ag or its anions, which r²SCAN+rVV10 may spread too far. So the real crystal may have moments or a gap, as most other salts with such holes do in our calculations."]}, "run_times": {"this_property": ["HSE06 single point with band energies (15 atoms, 36 k-points, bands at 5 k-points): 37 s on 16 vCPUs (Intel Xeon).", "HSE06 single point (15 atoms, 36 k-points): 23 s on 16 vCPUs (Intel Xeon).", "Together these used 16 vCPU-minutes."]}}